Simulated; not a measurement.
{"formula": "TaH", "space_group": "Cccm", "property": "relaxed structure and formation energy", "method": {"name": "r²SCAN", "program": "dft", "known_error": "On compounds other than oxides and halides in our tests, it missed measured formation enthalpies by 0.06 eV per atom and volumes by 1.6% on average. Its competing phases and elements may have used any of our builds. Put on one zero, their energies agreed within 0.13 meV per atom in nine of ten, but about one magnetic run in fifty ended in another state."}, "notes": ["A learned potential took the relaxation's first steps, and DFT finished it. No distortion of lower symmetry was looked for, except any that an order of spins or orbitals brings, so the crystal may be unstable against one.", "The values with spin–orbit coupling rest on a further run, with no atom moved. All the others leave it out.", "The hull is built from a list of measured and predicted phases of these elements, in the same method. Most of those were relaxed by a learned potential and then loosely by DFT, which in a few left the potential's cell as it was.", "In our tests the cohesive energies of 22 transition metals missed by 0.4 eV per atom on average, and a compound carries its elements' errors in proportion.", "The states at the Fermi level are averaged over about 0.1 eV.", "The formation energy leaves out zero-point energy, which matters with so much hydrogen.", "The formation energy is relative to bcc Ta and H₂ molecules."], "structure": {"cell": {"a": 3.509, "b": 4.793, "c": 4.851}, "sites": [["Ta", "4e", 0.25, 0.25, 0], ["H", "4a", 0, 0, 0.25]], "relaxed_in": "r²SCAN", "before_relaxation": {"source": "a calculated one from the Materials Cloud three-dimensional crystals database, as copied in the data set Massive Atomic Diversity", "space_group": "Cccm", "cell": {"a": 3.463, "b": 4.778, "c": 4.853}, "sites": [["Ta", "4e", 0.25, 0.25, 0], ["H", "4a", 0, 0, 0.25]]}}, "values": {"formation_energy_eV_per_atom": -0.209, "energy_above_hull_meV_per_atom": 0, "cohesive_energy_eV_per_atom": 5.36, "band_gap_eV": 0.0, "states_at_fermi_level_per_eV_per_atom": 0.21, "unenhanced_sommerfeld_coefficient_mJ_per_K2_per_mol_of_atoms": 0.49, "density_g_per_cm3": 14.81, "volume_Å3_per_atom": 10.2, "magnetic_order": "none", "formation_energy_with_spin_orbit_eV_per_atom": -0.217, "band_gap_with_spin_orbit_eV": 0.0, "states_at_fermi_level_with_spin_orbit_per_eV_per_atom": 0.21, "dimensions_of_bonding": 3, "is_polar": false, "nearest_neighbours_Å": {"Ta–H": 1.92}, "neighbours": {"Ta": "4 H at 1.92 Å and 14 Ta (8 at 2.97 to 2.99 and 6 at 3.41 to 3.51 Å)", "H": "4 Ta at 1.92 Å"}, "lowest_mixture_of_other_formulas": [{"formula": "Ta6H5", "space_group": "C222", "share_of_atoms": 0.833, "formation_energy_eV_per_atom": -0.222, "structure_is_from": "our own calculations"}, {"formula": "Ta3H8", "space_group": "Pm-3m", "share_of_atoms": 0.167, "formation_energy_eV_per_atom": -0.138, "structure_is_by_analogy": true}], "energy_above_that_mixture_meV_per_atom": -1}, "measured": ["Measured on TaH (phase not stated): density 15.1 g/cm³ (given as specific gravity)."], "notes_on_the_results": {"notes": ["Through its 4 H, Ta shares edges with 2 Ta, and corners with 8 Ta (Ta–H–Ta 103 to 126°).", "Another structure of this formula, one built by analogy with a form of NbH, in space group Cmme, lies 24 meV per atom above the crystal.", "The relaxed crystal is itself among the listed phases, one from OQMD.", "No lower state came from starting with parallel spins."]}, "run_times": {"relaxation_and_ground_state": ["r²SCAN single point, 4 runs (4 atoms): from 4 s (256 k-points, spin-polarised) to 6 s (800 k-points, spin-polarised, light settings) on 4 vCPUs (AMD EPYC), summing to 20 s.", "r²SCAN relaxation (4 atoms, 968 k-points, 5 steps): 7 s on 4 vCPUs (AMD EPYC).", "r²SCAN relaxation (4 atoms, 5,324 k-points, 7 steps): 10 s on 16 vCPUs (AMD EPYC).", "r²SCAN single point with band energies (4 atoms, 1,024 k-points, bands at 814 k-points): 13 s on 4 vCPUs (AMD EPYC).", "r²SCAN single point with density of states (4 atoms, 4,000 k-points): 14 s on 4 vCPUs (AMD EPYC).", "r²SCAN+SOC single point with density of states (4 atoms, 4,000 k-points): 13 s on 16 vCPUs (AMD EPYC).", "Together these used 9.7 vCPU-minutes."]}}